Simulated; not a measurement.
{"formula": "InAsSe3", "space_group": "C2/m", "property": "point defect", "of": {"defect": "F on Se's site", "site": ["Se", "4i", 0.3182, 0, 0.4097]}, "method": {"name": "r²SCAN+rVV10 supercell at one k-point, searched from several starting structures in PBEsol, corrected for its size, and set against HSE06's band edges", "program": "VASP 6.6.1, with our DFT code for the band edges and the permittivity, and pydefect 0.10.1 for the correction"}, "notes": ["Only the nearest neighbours are listed, so longer bonds may be left out."], "caution": "Some of these results are doubtful; see the notes after them.", "values": {"host_band_gap_eV": 0.88, "stable_charges": [1, 0], "transition_levels": [{"charges": "+1/0", "above_valence_band_eV": 0.83, "below_conduction_band_eV": 0.05, "kind": "shallow donor"}], "formation_energy_with_fermi_level_at_valence_band_top_eV": {"+1": -0.29, "0": 0.54, "-1": 1.43}, "formation_energy_with_fermi_level_in_mid_gap_eV": 0.15, "growth_for_these_energies": {"favours_the_defect": "most", "chemical_potentials_from_elements_at_0_K_eV": {"F": -3.33, "Se": -0.23}, "in_equilibrium_with": ["the phases into which the crystal would decompose, in its place", "elemental As", "solid As₂Se₃ from the Materials Project", "solid In₂Se₃ (structure by analogy)", "solid InF₃ from the Materials Project"]}}, "structure": {"cell": {"a": 16.908, "b": 3.679, "c": 10.614, "beta": 117.26}, "sites": [["In", "4i", 0.1568, 0, 0.3894], ["As", "4i", 0.441, 0, 0.2337], ["Se", "4i", 0.1451, 0, 0.9233], ["Se", "4i", 0.3182, 0, 0.4097], ["Se", "4i", 0.4313, 0, 0.8148]], "relaxed_in": "r²SCAN+rVV10", "starting_structure": "a calculated one from the Alexandria database"}, "ground_state": {"method": "r²SCAN+rVV10", "program": "our DFT code", "energy_above_hull_meV_per_atom": 102, "magnetic_order": "none"}, "notes_on_the_results": {"notes": ["Charges from +1 to −1 were calculated, in a supercell of 50 atoms whose images lie 10.6 Å apart. There, at one mean-value k-point, away from Γ, VASP relaxed 13 defect structures with PBEsol, and then, with r²SCAN+rVV10, the best at each charge that the defect held. A relaxation stops, often at its first step in the second functional, once it is predicted to gain under 4 meV more in the first or 8 meV in the second, and that gain is counted. One that runs out of steps may have up to 50 meV left. The size correction (after Kumagai and Oba) uses a static permittivity of 5.8 to 12.4 by axis, from our DFT code's perturbation theory with r²SCAN. That functional gives this crystal a direct gap of only 0.45 eV, so the permittivity is a rough one, from a coarse k-mesh that avoids the points of high symmetry. Of three sites it is on the one that is lowest at a charge of +1, by 0.24 and 0.88 eV in PBEsol. Its other charges were started only there, and on another site its levels may differ.", "Aligned by the mean electrostatic potential, HSE06's valence-band top lies 0.20 eV below r²SCAN+rVV10's, and its conduction-band bottom 0.29 eV above r²SCAN+rVV10's, whose gap is 0.39 eV with the supercell's settings. Unless it is said below, a deep level stays put while those edges move, so its depth changes by that edge's shift.", "The level (+1/0) is shallow: no deeper state of its electron was found by a search that began in PBEsol, and a hydrogen-like model with a calculated band mass of 0.29 free-electron masses binds it by roughly 0.046 eV. No negative state was found to be stable in the gap (though −1 misses by only 0.01 eV).", "At a charge of +1, it has 3 In at 2.18 to 2.40 Å, where Se had 3 In at 2.64 to 2.70 Å, and lies 0.9 Å off the site.", "At a charge of −1 it or the atoms near it can rearrange, but the best such structure that was found misses being stable by 0.01 eV where it comes nearest: it has 3 In at 2.32 to 2.39 Å, where Se had 3 In at 2.64 to 2.70 Å, and lies 1.2 Å off the site, and one In atom has moved 0.8 Å away from the defect's site.", "These energies put the crystal 102 meV per atom above its competing phases of other formulas, so it is taken as level with them, which narrows the chemical potentials' range or fixes them.", "At a charge of −1 at least one starting structure didn't settle, or rearranged the whole cell, and is left out.", "F₂ is taken as no richer than at 1000 K and 1 bar, and all else is at 0 K. With the Fermi level less than 0.29 eV above the valence-band top its energy is below zero, so it would form until it had pushed the Fermi level back. No growth is in equilibrium with so unstable a crystal. Its own atoms' chemical potentials are on average 0.10 eV higher than those that are used, and one element's may be many times that, which would shift the formation energies, but not the levels.", "The remaining notes are on the crystal's structure and ground state.", "In r²SCAN+rVV10, a gap as narrow as this crystal's is often half the real one, or less."], "on_the_method": {"known_error": "Twenty donors' levels were 0.15 eV from measured ones on average, but the seven deeper than 0.1 eV were 0.4 off and the worst 1.4; formation energies were 0.5 eV off for Schottky and Frenkel pairs, nearly all in halides, and a like calculation of neutral oxygen vacancies was 0.8 eV off."}}, "run_times": {"this_property": ["Our DFT code, r²SCAN single point, 2 runs (10 atoms): 11 s (36 k-points) and 21 s (144 k-points) on 4 vCPUs (AMD EPYC).", "Our DFT code, r²SCAN single point with band energies, 2 runs (10 atoms, 81 k-points): 9 s (bands at 52 k-points) and 15 s (bands at 132 k-points) on 16 vCPUs (AMD EPYC).", "Our DFT code, r²SCAN single point with band energies, 3 runs (10 atoms, 81 k-points, bands at 10 k-points): 13 to 17 s each on 4 vCPUs (AMD EPYC), summing to 44 s.", "Our DFT code, HSE06 single point with band energies (10 atoms, 81 k-points, bands at 8 k-points): 4.2 min on 16 vCPUs (AMD EPYC).", "Our DFT code, r²SCAN single point with band energies (10 atoms, 81 k-points, bands at 4 k-points): 19 s on 4 vCPUs (Intel Xeon).", "Our DFT code, r²SCAN DFPT permittivity and Born charges with their ground state (10 atoms, 36 k-points): 2.7 min on 16 vCPUs (AMD EPYC).", "Our DFT code, r²SCAN DFPT Γ-point phonons with their ground state (10 atoms, 36 k-points): 16 min on 16 vCPUs (Intel Xeon).", "pydefect, finite-size charge corrections, 12 runs: 2 to 3 s each on 4 vCPUs (AMD EPYC), summing to 35 s.", "Its runs, timed or not, include those on the perfect crystal, and any on an element, but not those behind its hull of competing phases."]}}